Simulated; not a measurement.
{"formula": "Li3PS4", "space_group": "Pmn2_1", "property": "Seebeck coefficient against doping and temperature", "of": {"carriers": "holes"}, "method": {"name": "Boltzmann equation at a constant relaxation time, on r²SCAN's bands with spin–orbit coupling", "program": "The DFT code and BoltzTraP2 26.3.1", "known_error": "In our only tests with gaps over 1 eV in r²SCAN, on three oxides and TiCoSb, whose gaps reach 2.2 eV, it fell short of all 14 measured coefficients, typically by a third."}, "notes": ["BoltzTraP2 interpolated the bands from 259 k-points that symmetry leaves distinct, and misses further points near the edges by about 2 meV.", "Each mass is that of one parabolic band with as many holes and the same conductivity or Seebeck coefficient.", "The values without an axis are for grains of all orientations side by side.", "While one sign of carrier conducts, the coefficient depends on how the relaxation time changes with energy, and not on its length. The second set of values has scattering in proportion to the density of states, which in doped crystals missed measurements by more, nearly always falling short, and sometimes had the wrong sign.", "Doping only moves the Fermi level in the static crystal's bands, which is crude at 10²¹ per cm³. Phonon drag and polarons are left out, and whether the crystal can be so doped or so heated isn't calculated.", "The remaining notes are on the crystal's structure and ground state.", "The gap in r²SCAN is typically 20 to 30% too narrow, by our tests."], "caution": "Some of these results are doubtful; see the notes after them.", "structure": {"cell": {"a": 7.732, "b": 6.578, "c": 6.188}, "sites": [["Li", "2a", 0, 0.1467, 0], ["Li", "4b", 0.2435, 0.3162, 0.4904], ["P", "2a", 0, 0.8181, 0.4898], ["S", "2a", 0, 0.1117, 0.6001], ["S", "2a", 0, 0.8096, 0.1583], ["S", "4b", 0.2177, 0.6727, 0.5993]], "relaxed_in": "r²SCAN", "starting_structure": "a calculated one from the Materials Cloud three-dimensional crystals database, as copied in the data set Massive Atomic Diversity"}, "values": {"net_doping_per_cm3": [1e+18, 1e+19, 1e+20, 1e+21], "seebeck_coefficient_microvolt_per_K": {"300 K": [582, 386, 210, 95], "600 K": [727, 529, 335, 165], "900 K": [796, 598, 401, 213]}, "seebeck_coefficient_with_scattering_by_density_of_states_microvolt_per_K": {"300 K": [489, 292, 110, -11], "600 K": [613, 415, 221, 52], "900 K": [691, 493, 296, 112]}, "seebeck_coefficient_by_axis_microvolt_per_K": {"a": {"300 K": [588, 392, 217, 95], "600 K": [720, 522, 328, 149], "900 K": [778, 580, 383, 191]}, "b": {"300 K": [566, 370, 190, 67], "600 K": [703, 505, 312, 146], "900 K": [780, 581, 385, 201]}, "c": {"300 K": [594, 398, 225, 122], "600 K": [762, 564, 371, 201], "900 K": [830, 632, 435, 246]}}, "conductivity_over_relaxation_time_1e18_per_ohm_m_s": {"300 K": [0.015, 0.15, 1.4, 9.0], "600 K": [0.0083, 0.083, 0.8, 6.3], "900 K": [0.0054, 0.054, 0.53, 4.7]}, "conductivity_over_relaxation_time_by_axis_1e18_per_ohm_m_s": {"a": {"300 K": [0.019, 0.19, 1.8, 13], "600 K": [0.011, 0.11, 1.1, 8.2], "900 K": [0.0067, 0.067, 0.65, 5.6]}, "b": {"300 K": [0.016, 0.15, 1.4, 7.1], "600 K": [0.0072, 0.071, 0.68, 4.8], "900 K": [0.0042, 0.042, 0.41, 3.5]}, "c": {"300 K": [0.01, 0.1, 0.97, 7.2], "600 K": [0.007, 0.069, 0.68, 5.9], "900 K": [0.0053, 0.053, 0.53, 4.9]}}, "fermi_level_below_the_valence_band_top_eV": {"300 K": [-0.11, -0.05, 0.02, 0.12], "600 K": [-0.3, -0.18, -0.06, 0.07], "900 K": [-0.53, -0.35, -0.18, 0.01]}, "conductivity_mass_in_electron_masses": {"300 K": [1.9, 1.9, 2.0, 3.1], "600 K": [3.4, 3.4, 3.5, 4.5], "900 K": [5.2, 5.2, 5.3, 6.1]}, "seebeck_mass_in_electron_masses": {"300 K": [2.0, 2.0, 2.3, 3.4], "600 K": [3.1, 3.1, 3.1, 3.5], "900 K": [3.5, 3.5, 3.5, 3.6]}, "highest_power_factor_over_relaxation_time_1e10_W_per_m_K2_s": {"300 K": 8.7, "600 K": 17, "900 K": 21}, "doping_at_that_power_factor_per_cm3": {"300 K": 6e+20, "600 K": 1e+21, "900 K": 1e+21}, "seebeck_coefficient_at_that_power_factor_microvolt_per_K": {"300 K": 120, "600 K": 167, "900 K": 213}, "gap_of_these_bands_eV": 3.17}, "ground_state": {"method": "r²SCAN", "program": "dft", "energy_above_hull_meV_per_atom": 0, "magnetic_order": "none"}, "notes_on_the_results": {"notes": ["The bands have a gap of 3.17 eV, against a gap of 3.17 eV without spin–orbit coupling.", "Within 0.3 eV of their top, the valence bands have maxima at the zone-boundary point k = (0, 0.5, 0) (one valley), at a point near k = (0, 0, 0.3) (2 valleys, 0.08 eV lower), at the zone-boundary point k = (0.5, 0, 0.5) (one valley, 0.18 eV lower), at a point near k = (0.5, 0.5, 0.3) (2 valleys, 0.20 eV lower) and further off at other points. Here k is in the reciprocal axes of the conventional cell. Valleys with a barrier of under 15 meV between them count as one.", "The highest power factor is sought among the dopings of 10¹⁷ to 10²¹ per cm³ that give the coefficient the carriers' own sign, and leave the Fermi level within 0.5 eV of the gap. At 900 K it is still rising at one of those limits."]}, "run_times": {"this_property": ["r²SCAN+SOC single point with band energies, 3 runs (16 atoms, 36 k-points): from 18 s (bands at 30 k-points) to 50 s (bands at 123 k-points) on 16 vCPUs, summing to 98 s.", "BoltzTraP2, band interpolation and Boltzmann transport (16 atoms, 26 bands, 259 irreducible k-points): 8 s on 4 vCPUs (AMD EPYC).", "BoltzTraP2, band interpolation and search for valleys (16 atoms, 26 bands, 259 irreducible k-points): 4 s on 4 vCPUs (AMD EPYC).", "Together these used 27 vCPU-minutes."]}}